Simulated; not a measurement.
{"series": "The ions of Ti(NCO)₄₋ₙ(NMe2)ₙ, in the gas", "what_changes": "the number of NCO ligands that NMe2 replaces, n", "about": "These values are gathered from the members' own records, and the series may have further members that aren't given here. A pair of members is compared in the methods that have both. The methods disagree on it if two put it in opposite orders, each by more than any stated margin, and it's otherwise too close to tell if one is within that margin. Signs are counted likewise. A percentage is null where the mean size is within the margin. Agreement between methods doesn't show that they're right.", "quantities": [{"quantity": "the vertical ionisation energy, in eV", "methods_and_checks": ["Single points in PySCF, in a triple-zeta basis with diffuse functions (quadruple zeta for CCSD(T)), on ωB97X-D3(BJ) structures, with a shared spin–orbit shift and, unless the value is vertical, zero-point energy. A member may never have been made. The check that follows covers only the members that are marked as within it. On 24 measured vertical ionisation energies of transition metals' compounds (d⁰ and d¹⁰ halides and oxides, metallocenes and two carbonyls), ωB97M-V is off by a mean of 0.22 eV (2.3%), which passes the limit of 5% that was set beforehand, as do its trends."], "members": [{"member": "Ti(NCO)4", "ωB97M-V": 11.02, "PBE0-D3(BJ)": 10.57, "r²SCAN-D4": 10.13, "B2GP-PLYP-D3(BJ)": 10.8}, {"member": "Ti(NCO)(NMe2)3", "ωB97M-V": 8.23, "PBE0-D3(BJ)": 7.94, "r²SCAN-D4": 7.67, "B2GP-PLYP-D3(BJ)": 8.17}, {"member": "Ti(NMe2)4", "note": "In the reference determinant of B2GP-PLYP-D3(BJ), Ti(NMe2)4⁺ at the neutral's structure is a mixture of spins (⟨S²⟩ is 0.96, against 0.75 for a pure doublet), which makes B2GP-PLYP-D3(BJ) less sure.", "ωB97M-V": 7.5, "PBE0-D3(BJ)": 7.12, "r²SCAN-D4": 6.79, "B2GP-PLYP-D3(BJ)": 7.41}], "agreement": {"margin": 0.05, "all methods": {"on_each_member's_sign": {"agree": 3, "disagree": 0}, "on_each_pair's_order": {"agree": 3, "disagree": 0}}, "PBE0-D3(BJ) against ωB97M-V": {"on_each_member's_sign": {"agree": 3, "disagree": 0}, "on_each_pair's_order": {"agree": 3, "disagree": 0}, "mean_difference": -0.373, "mean_absolute_difference_as_percent_of_the_mean_size": 4.2, "mean_absolute_difference_in_changes_between_members_as_percent_of_their_mean_size": 4.5}, "r²SCAN-D4 against ωB97M-V": {"on_each_member's_sign": {"agree": 3, "disagree": 0}, "on_each_pair's_order": {"agree": 3, "disagree": 0}, "mean_difference": -0.72, "mean_absolute_difference_as_percent_of_the_mean_size": 8.1, "mean_absolute_difference_in_changes_between_members_as_percent_of_their_mean_size": 9.4}, "B2GP-PLYP-D3(BJ) against ωB97M-V": {"on_each_member's_sign": {"agree": 3, "disagree": 0}, "on_each_pair's_order": {"agree": 3, "disagree": 0}, "mean_difference": -0.123, "mean_absolute_difference_as_percent_of_the_mean_size": 1.4, "mean_absolute_difference_in_changes_between_members_as_percent_of_their_mean_size": 4.5}}}, {"quantity": "the adiabatic ionisation energy, in eV", "methods_and_checks": ["Single points in PySCF, in a triple-zeta basis with diffuse functions (quadruple zeta for CCSD(T)), on ωB97X-D3(BJ) structures, with a shared spin–orbit shift and, unless the value is vertical, zero-point energy. A member may never have been made. Each ion has the lowest form that any start reached. Other isomers weren't searched for, and may lie lower. The check that follows covers only the members that are marked as within it. On 23 measured adiabatic ionisation energies of transition metals' compounds (small oxides, carbonyls, Cp compounds and three monofluorides), ωB97M-V is off by a mean of 0.22 eV (2.9%), which passes the limit of 5% that was set beforehand, as do its trends."], "members": [{"member": "Ti(NCO)4", "note": "In r²SCAN-D4 the adiabatic ionisation energy is above the vertical one, by up to 0.16 eV in electronic energy, which a method's own lowest structures and states couldn't give. These are single points on ωB97X-D3(BJ)'s, so at least one of the two values is poor there.", "ωB97M-V": 10.59, "PBE0-D3(BJ)": 10.46, "r²SCAN-D4": 10.25, "B2GP-PLYP-D3(BJ)": 10.65}, {"member": "Ti(NCO)(NMe2)3", "ωB97M-V": 7.38, "PBE0-D3(BJ)": 7.19, "r²SCAN-D4": 7.07, "B2GP-PLYP-D3(BJ)": 7.32}, {"member": "Ti(NMe2)4", "ωB97M-V": 6.81, "PBE0-D3(BJ)": 6.64, "r²SCAN-D4": 6.5, "B2GP-PLYP-D3(BJ)": 6.71}], "agreement": {"margin": 0.05, "all methods": {"on_each_member's_sign": {"agree": 3, "disagree": 0}, "on_each_pair's_order": {"agree": 3, "disagree": 0}}, "PBE0-D3(BJ) against ωB97M-V": {"on_each_member's_sign": {"agree": 3, "disagree": 0}, "on_each_pair's_order": {"agree": 3, "disagree": 0}, "mean_difference": -0.163, "mean_absolute_difference_as_percent_of_the_mean_size": 2.0, "mean_absolute_difference_in_changes_between_members_as_percent_of_their_mean_size": 1.6}, "r²SCAN-D4 against ωB97M-V": {"on_each_member's_sign": {"agree": 3, "disagree": 0}, "on_each_pair's_order": {"agree": 3, "disagree": 0}, "mean_difference": -0.32, "mean_absolute_difference_as_percent_of_the_mean_size": 3.9, "mean_absolute_difference_in_changes_between_members_as_percent_of_their_mean_size": 0.8}, "B2GP-PLYP-D3(BJ) against ωB97M-V": {"on_each_member's_sign": {"agree": 3, "disagree": 0}, "on_each_pair's_order": {"agree": 3, "disagree": 0}, "mean_difference": -0.0333, "mean_absolute_difference_as_percent_of_the_mean_size": 0.9, "mean_absolute_difference_in_changes_between_members_as_percent_of_their_mean_size": 4.2}}}, {"quantity": "the adiabatic electron affinity, in eV", "methods_and_checks": ["Single points in PySCF, in a triple-zeta basis with diffuse functions (quadruple zeta for CCSD(T)), on ωB97X-D3(BJ) structures, with a shared spin–orbit shift and, unless the value is vertical, zero-point energy. A member may never have been made. Each ion has the lowest form that any start reached. Other isomers weren't searched for, and may lie lower. The check that follows covers only the members that are marked as within it. On 36 measured adiabatic electron affinities of transition metals' compounds (mostly oxides and carbonyls, with only two halides), ωB97M-V is off by a mean of 0.20 eV (9.8%), which passes the limit of 12% that was set beforehand, as do its trends."], "members": [{"member": "Ti(NCO)4", "ωB97M-V": 3.15, "PBE0-D3(BJ)": 2.86, "r²SCAN-D4": 2.47, "B2GP-PLYP-D3(BJ)": 2.81}, {"member": "Ti(NCO)(NMe2)3", "ωB97M-V": 1.01, "PBE0-D3(BJ)": 0.83, "r²SCAN-D4": 0.54, "B2GP-PLYP-D3(BJ)": 0.58}, {"member": "Ti(NMe2)4", "ωB97M-V": 0.54, "PBE0-D3(BJ)": 0.37, "r²SCAN-D4": 0.13, "B2GP-PLYP-D3(BJ)": 0.12}], "agreement": {"margin": 0.05, "all methods": {"on_each_member's_sign": {"agree": 3, "disagree": 0}, "on_each_pair's_order": {"agree": 3, "disagree": 0}}, "PBE0-D3(BJ) against ωB97M-V": {"on_each_member's_sign": {"agree": 3, "disagree": 0}, "on_each_pair's_order": {"agree": 3, "disagree": 0}, "mean_difference": -0.213, "mean_absolute_difference_as_percent_of_the_mean_size": 13.6, "mean_absolute_difference_in_changes_between_members_as_percent_of_their_mean_size": 4.6}, "r²SCAN-D4 against ωB97M-V": {"on_each_member's_sign": {"agree": 3, "disagree": 0}, "on_each_pair's_order": {"agree": 3, "disagree": 0}, "mean_difference": -0.52, "mean_absolute_difference_as_percent_of_the_mean_size": 33.2, "mean_absolute_difference_in_changes_between_members_as_percent_of_their_mean_size": 10.3}, "B2GP-PLYP-D3(BJ) against ωB97M-V": {"on_each_member's_sign": {"agree": 3, "disagree": 0}, "on_each_pair's_order": {"agree": 3, "disagree": 0}, "mean_difference": -0.397, "mean_absolute_difference_as_percent_of_the_mean_size": 25.3, "mean_absolute_difference_in_changes_between_members_as_percent_of_their_mean_size": 3.4}}}, {"quantity": "the peak of the total cross section for ionisation by electrons, in Å²", "methods_and_checks": ["The binary-encounter-Bethe (BEB) model, on PySCF's Hartree–Fock orbitals with its threshold moved to DFT's ionisation energy, or on G₀W₀'s levels from ωB97X-D3(BJ). Both have core potentials beyond Ne. On 1 measured peak cross section of a transition metal's compound, BEB on Hartree–Fock's levels is off by 0.30 Å² (2.0%), but that is too few to judge."], "members": [{"member": "Ti(NCO)4", "BEB on Hartree–Fock's levels": 18.3, "BEB on G₀W₀'s levels": 21.3}, {"member": "Ti(NCO)(NMe2)3", "BEB on Hartree–Fock's levels": 30.7, "BEB on G₀W₀'s levels": 34.6}, {"member": "Ti(NMe2)4", "BEB on Hartree–Fock's levels": 35.1, "BEB on G₀W₀'s levels": 40.3}], "agreement": {"BEB on G₀W₀'s levels against BEB on Hartree–Fock's levels": {"on_each_member's_sign": {"agree": 3, "disagree": 0}, "on_each_pair's_order": {"agree": 3, "disagree": 0}, "mean_difference": 4.03, "mean_absolute_difference_as_percent_of_the_mean_size": 14.4, "mean_absolute_difference_in_changes_between_members_as_percent_of_their_mean_size": 13.1}}}, {"quantity": "the mean static electronic polarisability, in Å³", "methods_and_checks": ["ωB97M-V without its VV10 term, in PySCF, with all electrons in x2c-TZVPPall and diffuse functions. The polarisability is the electronic part alone, from the dipole in small static fields. The check that follows covers only the members that are marked as within it. On 16 measured polarisabilities (of hydrides, halides, three metallocenes and OsO4), ωB97M-V is off by a mean of 0.31 Å³ (3.6%), which passes the limit of 6% that was set beforehand, as do its trends."], "members": [{"member": "Ti(NCO)4", "ωB97M-V": 21.1}, {"member": "Ti(NCO)(NMe2)3", "ωB97M-V": 25.4}, {"member": "Ti(NMe2)4", "ωB97M-V": 27.4}]}]}